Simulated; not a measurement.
{"formula": "W2N", "space_group": "P6_3/mmc", "property": "dilute substitutional solute", "of": {"solute": "Co"}, "method": {"name": "r²SCAN supercell, relaxed in a fixed cell and corrected for its strain", "program": "dft", "known_error": "In pure non-magnetic metals, plain r²SCAN missed 22 measured heats of solution by 0.13 eV on average and up to 0.5, 32 changes of volume by 0.6 Å³ and up to 3.8, with transition metals' the worst, and 18 bindings with a vacancy by 0.07 eV and up to 0.2, and all three heats at saturation were 0.3 to 0.7 eV too high; no compound was checked."}, "notes": ["One atom of Co took the place of one of W or N in a supercell of 72 atoms that repeats every 9.9 Å, and the atoms were relaxed in the fixed cell. Each of two unlike sites was calculated.", "No site between the atoms was calculated. Each relaxation kept its starting symmetry, so a lower form with less would have been missed. Zero-point motion and the entropy of vibrations are left out.", "The values leave out spin–orbit coupling."], "values": {"replaces": "W", "heat_of_solution_from_its_element_eV": 0.46, "chemical_potential_of_the_replaced_atom_for_that_heat_from_its_element_eV": 0.0, "heat_of_solution_at_saturation_eV": 0.46, "change_of_volume_Å3_per_solute_atom": -3.4, "solute_moment_μB": 1.4}, "structure": {"cell": {"a": 2.85, "c": 10.33}, "sites": [["W", "4f", "1/3", "2/3", 0.6118], ["N", "2c", "1/3", "2/3", 0.25]], "relaxed_in": "r²SCAN", "starting_structure": "a calculated one from the Alexandria database"}, "ground_state": {"method": "r²SCAN", "program": "dft", "energy_above_hull_meV_per_atom": 72, "magnetic_order": "none"}, "notes_on_the_results": {"notes": ["Its heat of solution on W is 0.46 eV, counted from ferromagnetic fcc Co (space group Fm-3m, lower in r²SCAN than its usual form). By these energies the host can't form from its gas at 1000 K and 1 bar, so that is in the growth that needs the least of it, with a chemical potential, counted from the element at 0 K, of 0.00 eV for W, in equilibrium with elemental W. It would be 5.03 eV on N. None of the compounds of Co that were calculated would form first in that growth, so the heat at saturation is the same. The higher that is, the less dissolves. The host lies 72 meV per atom above its competing phases, which set the chemical potentials. Its own atoms' are on average that much higher, and one element's may be several times that, which would shift the heats. r²SCAN puts the magnetic metal Co too low in energy beside many of its compounds, so a heat that is counted from it may be some tenths of an eV too high, above all where the solute loses its moment.", "Relaxing moves the nearest atoms: 3 N by 0.06 Å outwards on average. By the cell's stress and the host's bulk modulus, each atom of Co would shrink the crystal by 3.4 Å³, or 28% of a mean atom's volume. For the fixed cell's strain, 0.01 eV has been taken off its energy there. The Co has a moment of 1.40 μB. A real solute's may fluctuate or be screened, which this calculation can't show, and its size and heat depend on it.", "The whole cell has a net moment of 0.9 μB."]}, "run_times": {"this_property": ["Choice of a supercell: 2 s on 16 vCPUs (AMD EPYC).", "r²SCAN single point, 3 runs (6 atoms, 2,592 k-points): 10 to 12 s each on 4 vCPUs (AMD EPYC), summing to 33 s.", "r²SCAN single point, 4 runs (72 atoms): from 72 s (3×3×3 k-mesh, spin-polarised) to 5.8 min (6×6×6 k-mesh, spin-polarised) on 16 vCPUs (AMD EPYC), summing to 10 min.", "r²SCAN relaxation in a fixed cell, 5 runs (72 atoms, 3×3×3 k-mesh): from 34 s (4 steps) to 2.9 min (spin-polarised, 6 steps) on 16 vCPUs (AMD EPYC), summing to 6.5 min.", "Together these used 4.6 vCPU-hours.", "Its runs, timed or not, include those on the perfect crystal, but not any shared ones behind its elements' energies and its competing phases."]}}